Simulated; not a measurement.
{"formula": "Fe5Si3", "space_group": "P6_3/mcm", "property": "magnetic moments under pressure", "method": {"name": "r²SCAN, from cells of slightly less and more volume with the shape and atoms relaxed, at 0 K", "program": "dft", "known_error": "In our tests of r²SCAN on three strongly magnetic metals, the net moment's fall with pressure was within 12% of the measured one in two of them, but three times too small in YFe₂, and in 29 crystals whose d ln m/d ln V was 1 or more, another meta-GGA found no magnetic order in half, and typically differed by a factor of two in the rest."}, "notes": ["The remaining notes are on the crystal's structure and ground state.", "r²SCAN can give a metal moments that are too large, or that the real one lacks, and can choose the wrong order."], "caution": "The crystal's structure or ground state is in some doubt; see the notes after the results.", "values": {"log_moment_slope_with_log_volume": 1.15, "hydrostatic_bulk_modulus_GPa": 182}, "measured": ["Measured: bulk modulus 215 GPa (hexagonal P6_3/mcm, x-ray diffraction).", "Measured: bulk modulus 215 GPa (give or take 14, at room temperature, by high-pressure x-ray diffraction, on a powder)."], "structure": {"cell": {"a": 6.72, "c": 4.67}, "sites": [["Fe", "4d", "1/3", "2/3", 0], ["Fe", "6g", 0.2345, 0, 0.25], ["Si", "6g", 0.6012, 0, 0.25]], "relaxed_in": "r²SCAN", "starting_structure": "a measured one from the Crystallography Open Database"}, "ground_state": {"method": "r²SCAN", "program": "dft", "energy_above_hull_meV_per_atom": null, "magnetic_order": "antiferromagnetic"}, "notes_on_the_results": {"notes": ["With 2% less and more volume (steps of 0.02 in ln V), and the shape and atoms relaxed, in the same magnetic order, the pressure changes by +3.78 and −3.50 GPa, which is a bulk modulus of 182 GPa. Each 1% of volume changes a by 0.32% and c by 0.34%.", "The integral of the spin density's size, which is 1.44 μB per atom, changes by −2.39% when squeezed and by +2.22% when stretched, so d ln m/d ln V is 1.15.", "The remaining notes are on the crystal's structure and ground state.", "In its magnetic order, a distortion strains the crystal by up to 1.2% and shifts atoms by up to 0.09 Å, which is averaged out in the structure that is given."]}, "run_times": {"this_property": ["r²SCAN relaxation in a fixed cell, 6 runs (32 atoms, 240 k-points, spin-polarised): from 2.8 min to 7.9 min (both of those: 3 steps) on 16 vCPUs, summing to 29 min."]}}